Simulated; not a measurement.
{"formula": "Y4Au2In5", "space_group": "P2/m", "property": "optical response and colour of a metal", "method": {"name": "r²SCAN", "program": "dft", "known_error": "In our tests on 21 metals, its reflectance near 633 nm missed the measured one by 4 percentage points in the median, but by 19 to 28 in copper, TiN and AuAl₂, and in an earlier test by 38 in VN."}, "notes": ["The spectrum is that of independent particles, without local fields or spin–orbit coupling. The free electrons' damping isn't calculated, but taken as 0.1 eV. The transitions between bands are smeared by 0.1 eV, and their lifetimes, which would smooth peaks and dips, are left out.", "A reflectance is a flat surface's at normal incidence, and the colour is that of its mirror reflection in daylight. They and ε are means over polarisations. The film is free-standing and has that mean ε, and the sunlight is AM1.5G. The sphere is far smaller than the wavelength, and a value for a range is a mean over photon energy. The dip is the lowest clear local minimum from 390 to 750 nm, and its place is only rough.", "The lowest plasmon is taken as the first energy at which ε₁ rises through zero with an ε₂ under 2, or under 5 if that zero is sharp. The strongest peak of energy loss can lie far higher. Over 8 eV ε₁ often grazes zero, so the plasmon can be many eV wide, and another zero could have counted. Its energy hasn't been tested against measurement."], "values": {"unscreened_plasma_energy_of_free_electrons_eV": 4.1, "least_unscreened_plasma_energy_over_polarisations_eV": 3.21, "polarisation_of_plasmon_and_onset": "in the direction in which the crystal conducts best", "lowest_plasmon_eV": 12.65, "interband_onset_eV": null, "reflectance_percent": {"450 nm": 50, "550 nm": 53, "633 nm": 55, "650 nm": 55}, "permittivity_at_633_nm": {"ε1": -2.0, "ε2": 18}, "dip_in_reflectance": {"wavelength_nm": 440, "reflectance_percent": 50}, "interband_ε2": {"0.5 eV": 67, "0.75 eV": 46, "1 eV": 35, "1.25 eV": 24, "1.5 eV": 18, "2 eV": 17, "3 eV": 13, "5 eV": 5.8}, "plasmonic_quality_−ε1/ε2_at_633_nm": 0.11, "colour_CIELAB": {"L*": 78, "a*": 0, "b*": 3, "C*": 3}, "sunlight_absorbed_by_an_opaque_piece_percent": 39, "daylight_through_a_10_nm_film_percent": 27, "width_of_hyperbolic_range_eV": 0.0, "absorption_of_a_small_sphere_in_water_um2_per_um3": {"400 to 700 nm": 18, "700 to 1350 nm": 5.9}, "mean_interband_ε2_from_800_to_2500_nm": 36}, "structure": {"cell": {"a": 7.706, "b": 3.637, "c": 9.814, "beta": 94.78}, "sites": [["Y", "2m", 0.261, 0, 0.5607], ["Y", "2m", 0.3195, 0, 0.1317], ["Au", "2n", 0.4284, 0.5, 0.362], ["In", "1b", 0, 0.5, 0], ["In", "2n", 0.0447, 0.5, 0.3138], ["In", "2n", 0.3253, 0.5, 0.8492]], "relaxed_in": "r²SCAN", "starting_structure": "a calculated one from the Alexandria database"}, "ground_state": {"method": "r²SCAN", "program": "dft", "energy_above_hull_meV_per_atom": 60, "magnetic_order": "none"}, "notes_on_the_results": {"notes": ["The free electrons' plasma energy is 4.10 eV (5.2 along b, 3.6 at 22° from a and 3.2 at 27° from c). The plasmon is given for light polarised in the direction in which the crystal conducts best. With the transitions between bands, the lowest plasmon lies at 12.65 eV, where that polarisation's ε₁ rises through zero and ε₂, with the free electrons' part, is 0.50.", "For light polarised in the direction in which the crystal conducts best, the ε₂ of the transitions between bands is already over 1 at 0.3 eV, the lowest energy that is looked at, so no onset is given. A clear window, in which it stays under 1 just above the plasmon, is looked for only where the plasmon lies under 5 eV.", "At 633 nm, by axis, ε is −4.7 + 12i along b, −1.9 + 22i at 24° from c and 0.58 + 19i at 19° from a. Depending on the polarisation, the reflectance runs from 52 to 57%, a contrast of 6 points by the unrounded values.", "The absorption of a small sphere of it in water has no strong, clear peak between 0.5 and 5 eV, but rises to 93 μm² per μm³ by 5 eV. The sphere's plasmon needs ε₁ near −3.5 and a small ε₂.", "From 1.58 eV to 2.54 eV, ε₁ is negative for one polarisation and positive for another. But to count as hyperbolic it has to be larger in size than ε₂ in both, and no such range is 0.05 eV wide. Within that stretch it comes nearest at 1.76 eV, where ε is −8.0 + 13i along b and 1.8 + 22i at 17° from a."]}, "run_times": {"this_property": ["r²SCAN single point with independent-particle optics (11 atoms, 216 k-points, 173 bands, k·p interpolation between the k-points): 72 s on 16 vCPUs (AMD EPYC)."]}}